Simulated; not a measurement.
{"title": "Selective deposition: RuO₄ [ruthenium tetroxide] on a layer of the inhibitor IMe [1,3-dimethylimidazol-2-ylidene] on methylated amorphous SiO₂ (a model of SiOCH), with 2.8 Si–CH₃ and 1.4 OH per nm²", "layer": {"each_molecule_binds_by": "IMe + H* → C₅H₉N₂*", "molecules_in_the_full_cell": 1, "molecules_per_nm2": 0.7, "note": "The layer is taken as given here, whether or not it would form and last at a process's temperature."}, "notation": "A star marks what is bound to the surface, and an inhibitor's group is written as its formula in square brackets.", "series": [{"series": "Selective deposition: RuO₄ [ruthenium tetroxide] on a layer of IMe [1,3-dimethylimidazol-2-ylidene] on each surface", "what_changes": "the surface"}, {"series": "Selective deposition: each precursor on a layer of IMe [1,3-dimethylimidazol-2-ylidene] on methylated amorphous SiO₂ (a model of SiOCH), with 2.8 Si–CH₃ and 1.4 OH per nm²", "what_changes": "the precursor"}, {"series": "Selective deposition: RuO₄ [ruthenium tetroxide] on a layer of each inhibitor on methylated amorphous SiO₂ (a model of SiOCH), with 2.8 Si–CH₃ and 1.4 OH per nm²", "what_changes": "the inhibitor"}], "method": {"slab": "The slab was cut from a glass that the learned potential PET-MAD-S 1.6 quenched from the melt, and that r²SCAN+rVV10 relaxed to zero stress. Its lower part is held, and the cut bonds there are capped with H or OH. That potential chose which silanols to condense, and CH₃ then took the place of four of the six OH that were left. One OH lies in the open, and the other is sheltered, on a Si that also bears a CH₃. r²SCAN+rVV10 relaxed that, and found none of a learned potential's annealed forms lower. Learned potentials proposed the layer's packing. For this record DFT relaxed all but the 34 held atoms of the slab's 124 (Si₂₉C₉H₂₈N₂O₅₆), in a periodic cell of 12.05 by 12.04 Å at 91° (1.45 nm²) that is 27.5 Å high.", "dft": "Plane-wave PAW DFT, with a cutoff of 540 eV (around which the plane waves fade out), the Γ point alone, Gaussian smearing of 0.01 eV and a dipole correction. Each gas is one molecule in a box, at the same cutoff. Structures were converged on r²SCAN+rVV10's own forces, to 0.05 eV/Å, or at worst 0.1, unless a doubt says otherwise, by our optimiser, in which a learned potential only chooses the next point. Each energy is then a single point with a search for lower electronic states, magnetic ones included. The values in HSE06-D3(BJ), optB88-vdW and rev-vdW-DF2 are such single points on r²SCAN+rVV10's structures, and not those methods' own minima or saddles.", "search": "The structures were proposed by the potential PET-MAD (PET-MAD-S 1.6, learned from r²SCAN without spin), with D3(BJ) added. For binding, the whole precursor was dropped on the layer from up to 32 starts, and the lowest were briefly annealed with the layer. A reaction's own start counts as bound too, unless the potential's way in to it has a hump that would hinder it. A lower start behind such a hump is noted, or listed as a reaction if it binds by over 1.8 eV. Each search's energies count from the lowest, in DFT, of a few forms of the layer alone, among them any lower one that it had itself made. These reactions were searched, unless a note says otherwise: the sort that is fastest on the clean face and up to two others, at the roomiest places that the layer leaves, and the likeliest of a few sorts of attack on the inhibitor. For each, the precursor was lowered into the layer from up to 32 starts, held with its bonds half made, and annealed. The lowest structures were climbed to saddles, or scanned along those bonds. Where the top was low, the precursor was also drawn back out by stages, to look for a higher point on its way in. DFT then converged the best path's top and its products, but didn't follow the path between them. A saddle has a negative curvature in DFT along the reacting bonds, and may have soft unstable motions besides. Where none was reached, the top is a structure that springs held, without the springs' energy, which can lie above or below the true saddle. Where the way in has a top too, the values are for the one whose free energy at 500 K is estimated to be higher, and each rate takes whichever is higher by its own method and temperature. A second learned potential also annealed some of the best structures, and its structure is used where DFT found that clearly lower. A lower pose or path, or another reaction altogether, may exist.", "states": "All of these are r²SCAN+rVV10's, unless a key names another method. An atom's number is its place in the cell, and a bonded neighbour is any atom within about 1.3 times the sum of the covalent radii, which at a saddle can be a mere contact. Energies count from the surface before the step, with any arriving gas far away. A slab's gap and edges are those of the whole thin slab at its k-points, surface states and underside included, so they aren't the material's own. The dipole is the whole cell's, and is positive where its positive end is on top. The room above a site is the mean distance to the inhibitors' nearest heavy atom from points 1.5, 3 and 4.5 Å above it, each counted up to 6 Å. Positions are those of the precursor and the atoms that hold it, with the vacuum along +z.", "rates": "Rates are by transition-state theory, from each named method's energies on r²SCAN+rVV10's structures, with a value for each temperature. The spread is the range of the methods' logarithms. rev-vdW-DF2 and optB88-vdW are close kin, so their agreement shows little. Gases are ideal, with their translation, rigid rotation, symmetry number and spin. Calculated vibrations are r²SCAN+rVV10's harmonic ones, of the whole molecule and of the surface's light atoms that it engages. A small imaginary one counts as real, and any under 50 cm⁻¹ is raised to that. Vibrations from the clean face are r²SCAN+rVV10's harmonic ones for the same sort of state without the inhibitor, so they leave out any entropy that crowding takes. Estimated vibrations come from a rule of ours, which turns a gas's rigid motions into soft vibrations and is fitted to calculated ones, so their prefactors are only typical ones. On 919 calculated states, most of them outside that fit, it misses the free energy's thermal part by 12% on average (about 13-fold in a rate at 280 °C), and by far more with bulky ligands, so it's shifted to match a like calculated state where there is one. Every site is taken to cover 0.2 nm², to match the calculated one, to ignore its neighbours and to trap each molecule that strikes it while it's empty. Desorption follows from that by detailed balance. “At once” marks a constant over kT/h, about 10¹³ s⁻¹, where this theory fails and no spread is given. A reaction's rate is how fast an unreacted site is converted for good, if that were its only reaction. A product can fall back until its by-product leaves, or until a further step uses it up, which is assumed to take a second. Only the time that a site spends unreacted is counted, so a rate can exceed that step's. The rate includes the wait for a molecule, so it can't exceed the collisions, and methods that all reach that limit may still differ on the barrier. Tunnelling, other conformers and a weakly bound molecule's free gliding are left out, so the spread isn't the whole error. These are single steps on an ideal face, and not rates of growth."}, "known_errors": ["This method's transition states missed our check against measurements: r²SCAN+rVV10 put 18 of 19, mostly of small molecules on silicon and metals, lower against the gas than experiments do, and was off by 0.38 eV on average (76% of their mean size, or 3.7 decades in a rate at 250 °C), and rev-vdW-DF2 by 0.30 eV (59%). A second check judged r²SCAN+rVV10's mean errors by pass marks that we fixed beforehand. Its measurements are mostly of small molecules, and its desorptions mostly of weakly bound ones, near 200 K. The 55 free-energy barriers to desorption from metals were 22% off, mostly too high, which passes, but is no better than guessing one value for all (rev-vdW-DF2 was 30% off, mostly too low, and misses). Without Au and Ag r²SCAN+rVV10's error is 32%, which would miss. The 31 on bare oxides and graphite were 18% off, which passes (rev-vdW-DF2 was 29% off, and misses). The 20 prefactors of desorption were 1.5 decades off, mostly too high, which only just passes, but is no better than guessing one value for all. The 16 free-energy barriers to a first reaction on metals were 26% off, mostly too low, which misses (rev-vdW-DF2 was 26% off, mostly too low, and misses). The 14 free-energy barriers to a layer's decomposition on metals were 51% off, mostly too high, which misses, and is no better than guessing one value for all (rev-vdW-DF2 was 50% off, and misses). The worst was four times too high, in a perfect layer that left its fragments no free site, and 3 more layers gave no value. The 10 chances that a precursor reacts at a collision were 4.2 decades off, too high in 8, which misses, and is no better than guessing one value for all (rev-vdW-DF2 was 4.0 decades off, too high in 8, and misses). About half of those references are our estimates from the dose that saturates a face, whereas the calculation is for its best site. The 12 chances that H₂ or CH₄ reacts at a collision with a metal were 1.6 decades off, too high in 12, which passes (rev-vdW-DF2 was 1.0 decades off, too high in 10, and passes). The 43 full layers' densities were 27% off, which misses. On metals the outcome was right for 42 of 43 molecules that react on heating, and 18 of 27 that leave whole, which misses. Another 5 of its slowest cases hadn't ended. No rate was checked for a precursor of Mo, Ru or Hf, on a native oxide, or for any precursor on a layer.", "The layer is one packing in a small periodic cell, on an ideal slab, and a missing molecule repeats in every cell. A real layer has a range of gaps, and boundaries and dirt, and can spread aside to make room. A co-reactant can also change it, as by hydrolysing a silane's remaining ligands. So these numbers don't say whether a real film grows. No barrier in a layer has been checked against a measurement.", "Forty cases on layers were searched again, from another seed and with twice the effort. In r²SCAN+rVV10, 76 bound states moved by 0.06 eV on average (5% of the binding), and three were lower by 0.2 to 0.9 eV. 126 reactions' tops moved by 0.15 eV (13% of their mean distance from the gas's level): 12 were lower by 0.2 to 1.3 eV, and 14 higher by 0.2 to 1.0. So the fastest rate at 250 °C moved over a hundredfold on 17 of 75 faces. Both searches share their potentials and their rules for sites, and can miss the same path.", "Outside the rates, energies are electronic ones, extrapolated to no smearing, with no zero-point, thermal or entropy terms and no spin–orbit coupling. They hold for this slab and coverage, and the slab's size wasn't varied for this case.", "These are calculated steps on ideal slabs, and no forecast of whether or where a film grows, even where the methods agree. A rule that we built on such steps called 22 of 50 published cases of selective deposition rightly (44%), where always saying “no selectivity” gets 25.", "The SiOCH slab may not be in its lowest form. "], "doubts": ["This is one patch of 1.5 nm² of one glass, whose sites differ from each other and from other patches'. It has strained small rings, and hollows about 5 Å deep. Its methyls are all on top, where a real low-k film also has them inside, and often pores."], "on_the_full_layer": {"the_layer_alone": {"room_above_the_roomiest_site_Å": 6.0, "gap_eV": {"r²SCAN+rVV10": 4.59, "HSE06-D3(BJ)": 5.78}, "band_edges_from_the_vacuum_eV": {"r²SCAN+rVV10": {"highest_filled": -6.06, "lowest_empty": -1.47}, "HSE06-D3(BJ)": {"highest_filled": -6.79, "lowest_empty": -1.01}}, "dipole_e_Å": 0.45}, "binding": {"value": {"quantity": "adsorption energy of the whole precursor, which is negative where it binds", "eV": {"r²SCAN+rVV10": -0.49, "HSE06-D3(BJ)": -0.48, "optB88-vdW": -0.53, "rev-vdW-DF2": -0.35}, "agreement": "The slab's 4 methods with dispersion agree on the sign, and span 0.18 eV, or 37% of r²SCAN+rVV10's value."}, "held_by": "no bond or hydrogen bond, going by distances", "shortest_distances_Å": {"its Ru to the face's O": 3.2}, "height_of_its_Ru_above_the_undisturbed_layer's_highest_heavy_atom_Å": 0.6, "bader_charge_of_the_bound_molecule_e": -0.06}, "reactions": [{"sort": "addition of the face's C–H to two of its oxo ligands", "equation": "C–H* + RuO₄ → C–(RuO₄·H)*", "outcome": "DFT converged a saddle. On the way in between the inhibitors, the potential found no hump that lay above both its own top of the reaction and a level 1.1 eV under the gas.", "doubts": ["Some of these results are doubtful; see the notes after them."], "values": [{"quantity": "energy of the saddle, from the layer and the gas apart", "eV": {"r²SCAN+rVV10": 0.72, "HSE06-D3(BJ)": 0.63, "optB88-vdW": 0.67, "rev-vdW-DF2": 0.76}, "agreement": "The slab's 4 methods with dispersion agree on the sign, and span 0.13 eV, or 18% of r²SCAN+rVV10's value."}, {"quantity": "barrier, from the bound precursor to the saddle", "eV": {"r²SCAN+rVV10": 1.21, "HSE06-D3(BJ)": 1.11, "optB88-vdW": 1.2, "rev-vdW-DF2": 1.11}, "agreement": "The slab's 4 methods with dispersion span 0.10 eV, or 8% of r²SCAN+rVV10's value."}, {"quantity": "that top less the same reaction's on the clean face, each from its own reactants apart, in its own cell and at its own best site, which needn't be the same one", "eV": {"r²SCAN+rVV10": -0.06, "HSE06-D3(BJ)": 0.03, "optB88-vdW": -0.01, "rev-vdW-DF2": -0.06}, "agreement": "The slab's 4 methods with dispersion lie on both sides of zero, and span 0.09 eV, about a value near zero."}, {"quantity": "reaction energy with all the products on the surface, from the layer and the gas apart", "eV": {"r²SCAN+rVV10": -0.95, "HSE06-D3(BJ)": -1.73, "optB88-vdW": -0.81, "rev-vdW-DF2": -0.69}, "agreement": "The slab's 4 methods with dispersion agree on the sign, and span 1.04 eV, or 109% of r²SCAN+rVV10's value."}], "states": [{"state": "the reaction's top", "energy_eV": 0.72, "lengths_Å": {"H93–O128": 1.15, "O126–C90": 2.2, "C90–H93": 1.44}, "height_of_its_Ru_above_the_undisturbed_layer's_highest_heavy_atom_Å": 1.9, "bonded_neighbours_Å": {"C90": "H92 1.08, H91 1.09, Si79 1.88", "H93": "O128 1.15", "O126": "Ru125 1.75", "O128": "H93 1.15, Ru125 1.78"}, "bader_charges_e": {"C90": -0.79, "H93": 0.42, "O126": -0.7, "O128": -0.78}, "gap_eV": {"r²SCAN+rVV10": 1.18, "HSE06-D3(BJ)": 2.33}, "dipole_e_Å": 0.02}, {"state": "the products on the surface", "energy_eV": -0.95, "lengths_Å": {"H93–O128": 0.97, "O126–C90": 1.43, "C90–H93": 2.46}, "height_of_its_Ru_above_the_undisturbed_layer's_highest_heavy_atom_Å": 1.8, "bonded_neighbours_Å": {"C90": "H92 1.10, H91 1.10, O126 1.43, Si79 1.89", "H93": "O128 0.97", "O126": "C90 1.43, Ru125 1.87", "O128": "H93 0.97, Ru125 1.88"}, "bader_charges_e": {"C90": -0.25, "H93": 0.58, "O126": -0.94, "O128": -0.98}, "gap_eV": {"r²SCAN+rVV10": 1.52, "HSE06-D3(BJ)": 2.67}, "dipole_e_Å": -0.18}], "notes_on_the_results": {"doubts": ["Its saddle wasn't followed down to the reactants and the products."]}}, {"sort": "an attack across one of the inhibitor's π bonds", "equation": "[C₅H₉N₂]* + RuO₄ → [C₅H₉N₂]O₂RuO₂*", "outcome": "DFT converged a saddle. On the way in between the inhibitors, the potential found no hump that lay above both its own top of the reaction and a level 1.1 eV under the gas.", "doubts": ["Some of these results are doubtful; see the notes after them."], "values": [{"quantity": "energy of the saddle, from the layer and the gas apart", "eV": {"r²SCAN+rVV10": 0.22, "HSE06-D3(BJ)": 0.16, "optB88-vdW": 0.16, "rev-vdW-DF2": 0.27}, "agreement": "The slab's 4 methods with dispersion agree on the sign, and span 0.11 eV, or 50% of r²SCAN+rVV10's value."}, {"quantity": "barrier, from the bound precursor to the saddle", "eV": {"r²SCAN+rVV10": 0.71, "HSE06-D3(BJ)": 0.64, "optB88-vdW": 0.69, "rev-vdW-DF2": 0.62}, "agreement": "The slab's 4 methods with dispersion span 0.09 eV, or 13% of r²SCAN+rVV10's value."}, {"quantity": "reaction energy with all the products on the surface, from the layer and the gas apart", "eV": {"r²SCAN+rVV10": -1.15, "HSE06-D3(BJ)": -1.85, "optB88-vdW": -0.8, "rev-vdW-DF2": -0.78}, "agreement": "The slab's 4 methods with dispersion agree on the sign, and span 1.07 eV, or 93% of r²SCAN+rVV10's value."}], "states": [{"state": "the reaction's top", "energy_eV": 0.22, "lengths_Å": {"C113–O126": 1.99, "C112–O127": 1.98}, "height_of_its_Ru_above_the_undisturbed_layer's_highest_heavy_atom_Å": 1.6, "bonded_neighbours_Å": {"C112": "H120 1.07, N111 1.38, C113 1.42", "C113": "H121 1.07, N114 1.38, C112 1.42", "O126": "Ru125 1.74", "O127": "Ru125 1.75"}, "bader_charges_e": {"C112": 0.55, "C113": 0.56, "O126": -0.68, "O127": -0.69}, "gap_eV": {"r²SCAN+rVV10": 1.34, "HSE06-D3(BJ)": 2.46}, "dipole_e_Å": 0.07}, {"state": "the products on the surface", "energy_eV": -1.15, "lengths_Å": {"C113–O126": 1.44, "C112–O127": 1.42}, "height_of_its_Ru_above_the_undisturbed_layer's_highest_heavy_atom_Å": 2.1, "bonded_neighbours_Å": {"C112": "H120 1.09, O127 1.42, N111 1.46, C113 1.52", "C113": "H121 1.09, O126 1.44, N114 1.44, C112 1.52", "O126": "C113 1.44, Ru125 1.86", "O127": "C112 1.42, Ru125 1.87"}, "bader_charges_e": {"C112": 0.84, "C113": 0.82, "O126": -0.9, "O127": -0.92}, "gap_eV": {"r²SCAN+rVV10": 0.88, "HSE06-D3(BJ)": 1.95}, "dipole_e_Å": 0.54}], "positions_Å": {"the reaction's top": "N111 3.13 2.21 15.92; C112 2.36 3.30 16.25; C113 2.78 4.35 15.40; N114 3.78 3.82 14.61; H120 1.38 3.15 16.67; H121 2.20 5.19 15.06; Ru125 3.82 5.28 18.24; O126 3.72 5.67 16.55; O127 2.99 3.75 18.08; O128 5.42 5.05 18.70; O129 2.90 6.35 19.15"}, "notes_on_the_results": {"doubts": ["Its saddle wasn't followed down to the reactants and the products.", "Its product has a RuC₅H₉N₂O₄ with no bond to the face or the layer. Whether that would stay wasn't calculated."]}}], "not_searched": ["The clean face's reaction O–H* + RuO₄ → O–RuO₃(OH)* wasn't searched here."], "rates": {"celsius": [150, 250, 350], "gas_pressure_Pa": 10, "log10_collisions_with_a_site_per_second": [4.3, 4.3, 4.2], "the_whole_molecule": {"vibrations": "estimated", "entropy_of_adsorption_J_per_mol_K_at_250_C_and_1_bar": -141, "desorption": {"log10_prefactor_per_second_at_250_C": 15.4, "arrhenius_activation_energy_eV_at_250_C": {"r²SCAN+rVV10": 0.38, "optB88-vdW": 0.41, "HSE06-D3(BJ)": 0.37}, "log10_rate_constant_per_second": {"r²SCAN+rVV10": [10.9, 11.8, 12.3], "rev-vdW-DF2": [12.6, "at once", "at once"], "optB88-vdW": [10.5, 11.4, 12.0], "HSE06-D3(BJ)": [11.0, 11.9, 12.4], "spread": [2.1, null, null]}}, "log10_share_of_sites_taken_if_it_did_not_react": {"r²SCAN+rVV10": [-6.6, -7.5, -8.1], "rev-vdW-DF2": [-8.3, -8.9, -9.3], "optB88-vdW": [-6.2, -7.2, -7.8], "HSE06-D3(BJ)": [-6.7, -7.6, -8.2], "spread": [2.1, 1.7, 1.5]}}, "reactions": [{"equation": "C–H* + RuO₄ → C–(RuO₄·H)*", "note": "By r²SCAN+rVV10 at 350 °C its product mostly falls back, so its rate rests on the assumed further step, and would be higher if that is quicker.", "vibrations": "from the clean face and estimated", "over_its_transition_state_from_the_bound_molecule": {"log10_prefactor_per_second_at_250_C": 11.4, "log10_rate_constant_per_second": {"r²SCAN+rVV10": [-1.6, 0.9, 2.6], "rev-vdW-DF2": [-0.4, 1.9, 3.4], "optB88-vdW": [-1.5, 1.0, 2.7], "HSE06-D3(BJ)": [-0.4, 1.9, 3.4], "spread": [1.2, 1.0, 0.8]}}, "log10_rate_per_site_per_second_if_it_were_the_only_reaction": {"r²SCAN+rVV10": [-8.2, -6.7, -6.2], "rev-vdW-DF2": [-8.7, -7.5, -8.2], "optB88-vdW": [-7.6, -6.5, -7.3], "HSE06-D3(BJ)": [-7.1, -5.7, -4.8], "spread": [1.6, 1.8, 3.4]}}, {"equation": "[C₅H₉N₂]* + RuO₄ → [C₅H₉N₂]O₂RuO₂*, where the inhibitor's group is in square brackets", "note": "By r²SCAN+rVV10 at 250 °C its product mostly falls back, so its rate rests on the assumed further step, and would be higher if that is quicker.", "vibrations": "calculated and estimated", "over_its_transition_state_from_the_bound_molecule": {"log10_prefactor_per_second_at_250_C": 11.9, "arrhenius_activation_energy_eV_at_250_C": {"r²SCAN+rVV10": 0.7, "rev-vdW-DF2": 0.61, "optB88-vdW": 0.69, "HSE06-D3(BJ)": 0.63}, "log10_rate_constant_per_second": {"r²SCAN+rVV10": [3.6, 5.2, 6.3], "rev-vdW-DF2": [4.6, 6.0, 7.0], "optB88-vdW": [3.8, 5.3, 6.4], "HSE06-D3(BJ)": [4.4, 5.9, 6.8], "spread": [1.0, 0.8, 0.7]}}, "log10_reverse_rate_constant_per_second": {"r²SCAN+rVV10": [-2.5, 0.6, 2.6], "rev-vdW-DF2": [1.3, 3.6, 5.2], "optB88-vdW": [2.4, 4.5, 5.9], "HSE06-D3(BJ)": [-10.1, -5.6, -2.5], "spread": [12.5, 10.1, 8.4]}, "log10_rate_of_first_reaching_its_product_per_site_per_second": {"r²SCAN+rVV10": [-3.0, -2.3, -1.9], "rev-vdW-DF2": [-3.7, -2.9, -2.3], "optB88-vdW": [-2.4, -1.9, -1.5], "HSE06-D3(BJ)": [-2.3, -1.8, -1.4], "spread": [1.4, 1.1, 0.9]}, "log10_rate_per_site_per_second_if_it_were_the_only_reaction": {"r²SCAN+rVV10": [-3.0, -3.0, -4.5], "rev-vdW-DF2": [-5.0, -6.5, -7.5], "optB88-vdW": [-4.8, -6.3, -7.4], "HSE06-D3(BJ)": [-2.3, -1.8, -1.4], "spread": [2.7, 4.7, 6.1]}}]}}, "run_times": ["annealing of the layer with the learned potential PET-MAD and D3(BJ) (124 atoms): 361 s on 16 vCPUs (AMD EPYC).", "search for the precursor's poses on the layer with the learned potential PET-MAD and D3(BJ) (129 atoms): 600 s on 16 vCPUs (Intel Xeon).", "search for the precursor's reaction in the layer with the learned potential PET-MAD and D3(BJ), 2 runs (129 atoms): 1,657 to 1,784 s each on 16 vCPUs (AMD EPYC).", "r²SCAN+rVV10 relaxation of a molecule in the DFT code, with the learned potential PET-MAD choosing the steps (5 atoms): 27 s on 8 vCPUs (AMD EPYC).", "r²SCAN+rVV10 single point of a molecule in the DFT code, with a search for lower electronic states (5 atoms): 35 s on 8 vCPUs (AMD EPYC).", "r²SCAN+rVV10 relaxation, with the learned potential PET-MAD choosing the steps, 11 runs (124 to 129 atoms): 30 to 155 s each on 16 vCPUs (AMD EPYC, Intel Xeon).", "anneals by molecular dynamics, and relaxations with a learned potential, and not DFT, 5 runs (129 atoms): 53 to 170 s each on one shared H100.", "r²SCAN+rVV10 single point, with a search for lower electronic states, 6 runs (124 to 129 atoms): 83 to 346 s each on 16 vCPUs (AMD EPYC, Intel Xeon).", "r²SCAN+rVV10 search for a saddle in the DFT code, with the learned potential PET-MAD choosing the steps, 2 runs (129 atoms): 200 to 241 s each on 16 vCPUs (AMD EPYC, Intel Xeon).", "rev-vdW-DF2 single point, with a search for lower electronic states (124 atoms): 87 s on 16 vCPUs (Intel Xeon).", "optB88-vdW single point, with a search for lower electronic states (124 atoms): 76 s on 16 vCPUs (Intel Xeon).", "HSE06-D3(BJ) single point, with a search for lower electronic states (124 atoms): 702 s on 16 vCPUs (Intel Xeon).", "rev-vdW-DF2 single point of a molecule in the DFT code, with a search for lower electronic states (5 atoms): 14 s on 8 vCPUs (AMD EPYC).", "optB88-vdW single point of a molecule in the DFT code, with a search for lower electronic states (5 atoms): 13 s on 8 vCPUs (AMD EPYC).", "HSE06-D3(BJ) single point of a molecule in the DFT code, with a search for lower electronic states (5 atoms): 16 s on 8 vCPUs (AMD EPYC).", "rev-vdW-DF2 single points on 5 structures in the DFT code, with a search for lower electronic states (129 atoms): 461 s on 16 vCPUs (Intel Xeon).", "optB88-vdW single points on 5 structures in the DFT code, with a search for lower electronic states (129 atoms): 284 s on 16 vCPUs (AMD EPYC).", "HSE06-D3(BJ) single points on 5 structures in the DFT code, with a search for lower electronic states (129 atoms): 3,392 s on 16 vCPUs (Intel Xeon).", "r²SCAN+rVV10 force constants by finite differences in the DFT code, 2 runs (124 to 129 atoms): 585 to 613 s each on 16 vCPUs (AMD EPYC, Intel Xeon).", "r²SCAN+rVV10 force constants by finite differences in the DFT code (5 atoms): 96 s on 8 vCPUs (AMD EPYC)."]}